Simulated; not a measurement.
{"title": "On fluorinated α-Al₂O₃(0001), with 15.3 F per nm², B(CH₃)₃ hands one CH₃ to one Al atom, and leaves with one of the surface's halogen atoms", "sort": "barrier of a ligand exchange", "process": "A model of a step in thermal atomic layer etching. Materials and reagents are varied systematically, so this pair needn't be a known or workable etch.", "equation": "F* + B(CH₃)₃ → CH₃* + BF(CH₃)₂", "notation": "A star marks what is bound to the surface. Each gas is the one written molecule, though some would condense or form dimers, as those of Al and Ga do strongly.", "surface": "fluorinated α-Al₂O₃(0001), with 15.3 F per nm². The reacting atom is one of the top Al atoms, chosen for its bonds to F. It starts with 3 O and 3 F as neighbours, of which no F is terminal. Only paths that hand the ligand to that atom were searched.", "series": [{"series": "On fluorides and fluorinated surfaces, B(CH₃)₃ hands one CH₃ to a metal atom, and leaves with one of the surface's halogen atoms", "what_changes": "the surface", "here": "fluorinated α-Al₂O₃(0001), with 15.3 F per nm²"}, {"series": "On surfaces of Al₂O₃ that end in a halide, B(CH₃)₃ hands one CH₃ to a metal atom, and leaves with one of the surface's halogen atoms", "what_changes": "the face or the site", "here": "fluorinated α-Al₂O₃(0001), with 15.3 F per nm²"}, {"series": "On fluorinated α-Al₂O₃(0001), with 15.3 F per nm², a reagent hands one CH₃ to one Al atom, and leaves with one of the surface's halogen atoms", "what_changes": "the reagent", "here": "B(CH₃)₃"}, {"series": "On fluorinated α-Al₂O₃(0001), with 15.3 F per nm², M(CH₃)₃ hands one CH₃ to one Al atom, and leaves with one of the surface's halogen atoms", "what_changes": "the central atom M", "here": "B"}, {"series": "On fluorinated α-Al₂O₃(0001), with 15.3 F per nm², BL₃ hands one L to one Al atom, and leaves with one of the surface's halogen atoms", "what_changes": "the ligand L", "here": "CH₃"}], "method": {"slab": "The slab was cut from the bulk crystal, with 4 Al–O₃–Al layers, of which the lowest is held. Each outer Al and its three O were replaced by three F. Its back has the same ending, which is held too. For this record DFT relaxed all but the 28 held atoms of the slab's 126 (Al₄₂O₄₂F₄₂), in a periodic cell of 12.58 by 12.58 Å at 120° (1.37 nm²) that is 25 Å high.", "dft": "Plane-wave PAW DFT, with a cutoff of 570 eV (around which the plane waves fade out), the Γ point alone, Gaussian smearing of 0.02 eV and a dipole correction. Each gas is one molecule in a box, at the same cutoff. Structures were converged on r²SCAN+rVV10's own forces, to 0.03 eV/Å unless a doubt says otherwise, by our optimiser, in which a learned potential only chooses the next point. Each energy is then a single point with a search for lower electronic states, magnetic ones included. The values in HSE06-D3(BJ), rev-vdW-DF2, RPBE and ωB97M-V are such single points on r²SCAN+rVV10's structures, and not those methods' own minima or saddles. RPBE has no dispersion term, so can put a state that dispersion binds, as it does a large adsorbed molecule, far too high.", "search": "Paths were searched with the potential PET-MAD (PET-MAD-S 1.6, learned from r²SCAN without spin), with D3(BJ) added. From 48 choices of reacting atoms it relaxed 251 poses with the bonds half made, tried to climb from 35 of them to saddles, and drove the bonds from 20 other starts, and found 47 paths, repeats included. The choices were of these sorts: B goes to a bridging F of the same Al atom; B goes to a bridging F that isn't bonded to that Al atom. 4 of the lowest paths were then tried in DFT. The record gives one that runs downhill from the gas if there is one, and otherwise the lowest, preferring those without side reactions. Each saddle has a negative curvature in DFT, and was followed down on both sides. A lower path, or another reaction altogether, may exist. Any barrier between the gas and the path's start wasn't searched for in DFT. Where a path's products lie above its saddle, it was ranked mostly by their energy in the potential. The potential also searched for deeper bound states, from about 30 starts in which the ligand had already passed. By the potential, none was deep enough for its rise to the products to exceed the path's largest.", "zero_point_terms": "They are harmonic, from the vibrations of 19 atoms at and around the reacting bonds, with all the others held. None is given for a value whose free molecule isn't wholly among those atoms.", "warnings": "The optimiser's points go through the program's interface for dynamics, which can warn of a trajectory's energy whenever the search jumps to an unrelated structure. A real change of electronic state at a given structure shows against its single point, and is then listed as a doubt."}, "known_errors": ["This sort missed our check against the temperatures at which chlorosilanes begin to exchange Cl for F on fluoride powders, which tests only an order. Over 14 cases, the path's highest point over the free reagent in r²SCAN+rVV10 put 16 of 22 like pairs (73%) in the measured order, where the mark was 75% and chance gives 50%. No other reagent or sort of surface was tested. Si(CH₃)₄, which doesn't react, lay above SiCl₄ on 5 of the 5 fluorides that have both values, where the mark was 5 of 6. No single step's measured barrier was found.", "A search with twice the effort and another seed led DFT to a highest saddle or a product over 0.1 eV lower in 8 of 28 repeated cases (by up to 1.19 eV), and to another sort of outcome in 3. On bare oxides alone, it found a lower one in 4 of 7. A finer k-mesh changed 14 cases' energies by 0.003 eV on average (0.4% of their mean size), and by at most 0.01.", "Molecules and crystals passed our check of the changes between like cases, against measured or tabulated enthalpies, which include the vibrations that these energies lack. r²SCAN+rVV10's mean errors, with their shares of the enthalpies' mean size, were 0.17 eV (5%) for 19 sublimations of halides, 0.10 eV (9%) for 13 gaseous dimers and adducts, 0.31 eV (33%) for 9 gas reactions that each exchange two to four F for Cl (half of it from InF₃ alone) and 0.33 eV (35%) for 4 reactions that form gaseous acetylacetonates. In the first two groups its values mostly lie above the enthalpies. On r²SCAN+rVV10's structures the four shares were 4, 8, 50 and 52% in HSE06-D3(BJ); 11, 10, 39 and 46% in rev-vdW-DF2; 43, 42, 41 and 53% in RPBE; 4, 5, 35 and 24% in ωB97M-V.", "Energies are electronic ones, extrapolated to no smearing, with no zero-point, thermal or entropy terms and no spin–orbit coupling. They hold for this slab and coverage, and the slab's size wasn't varied for this case."], "doubts": ["Its metal atoms are sixfold, under a closed layer of bridging F, so it's probably far less reactive than a rough fluorinated surface.", "Some of these results are doubtful; see the notes after them."], "reacting_bonds": {"site_and_mechanism": "B goes to a bridging F of the same Al atom", "bonds_to_form": ["C132–Al104", "B127–F120"], "bonds_to_break": ["B127–C132"], "bonds_free_to_break_or_stay": ["F120–Al92", "F120–Al104"]}, "outcome": "Two saddles were found on the path. The step's largest rise is from the path's start to the products apart.", "values": [{"quantity": "barrier", "definition": "The energy of saddle 1 less that of the path's start. It's the path's largest rise from a minimum to a later saddle.", "eV": {"r²SCAN+rVV10": 2.88, "HSE06-D3(BJ)": 2.92, "rev-vdW-DF2": 2.59, "RPBE": 2.18, "ωB97M-V": 2.86}, "agreement": "The slab's 4 methods with dispersion span 0.33 eV, or 11% of r²SCAN+rVV10's value.", "zero_point_term_to_add_eV": {"r²SCAN+rVV10": -0.03}}, {"quantity": "saddle's energy from the gas", "definition": "The energy of saddle 1 less that of the reactants apart. It's negative where the saddle lies below the gas's level.", "eV": {"r²SCAN+rVV10": 2.57, "HSE06-D3(BJ)": 2.56, "rev-vdW-DF2": 2.33, "RPBE": 2.4, "ωB97M-V": 2.53}, "agreement": "The slab's 4 methods with dispersion agree on the sign, and span 0.24 eV, or 9% of r²SCAN+rVV10's value. RPBE, without dispersion, has the same sign as r²SCAN+rVV10."}, {"quantity": "reverse barrier", "definition": "The energy of saddle 1 less that of the path's end. It's the largest such rise on the way back from the path's end.", "eV": {"r²SCAN+rVV10": 0.51, "HSE06-D3(BJ)": 0.56, "rev-vdW-DF2": 0.57, "RPBE": 0.55, "ωB97M-V": 0.63}, "agreement": "The slab's 4 methods with dispersion span 0.12 eV, or 24% of r²SCAN+rVV10's value.", "zero_point_term_to_add_eV": {"r²SCAN+rVV10": 0.01}}, {"quantity": "largest rise", "definition": "Each method's own largest rise from one state to a later one, between the reactants and the products, among the states that it calculated. In r²SCAN+rVV10 it's from the path's start to the products apart.", "eV": {"r²SCAN+rVV10": 3.02, "HSE06-D3(BJ)": 2.95, "rev-vdW-DF2": 2.59, "RPBE": 2.4, "ωB97M-V": 2.89}, "agreement": "The slab's 4 methods with dispersion span 0.43 eV, or 14% of r²SCAN+rVV10's value."}, {"quantity": "adsorption energy", "definition": "The energy of the path's start less that of the reactants apart. It's negative where the gas binds, before it reacts. Only places near the reacting sites were searched.", "eV": {"r²SCAN+rVV10": -0.31, "HSE06-D3(BJ)": -0.36, "rev-vdW-DF2": -0.27, "RPBE": 0.22, "ωB97M-V": -0.33}, "agreement": "The slab's 4 methods with dispersion agree on the sign, and span 0.09 eV, or 29% of r²SCAN+rVV10's value. RPBE, without dispersion, has the opposite sign to r²SCAN+rVV10."}, {"quantity": "reaction energy", "definition": "The energy of the products apart less that of the reactants apart. It's negative where the step releases energy. The surface after was relaxed from this path's end, and may not be in its lowest form.", "eV": {"r²SCAN+rVV10": 2.71, "HSE06-D3(BJ)": 2.59, "rev-vdW-DF2": 2.29, "RPBE": 1.75, "ωB97M-V": 2.56}, "agreement": "The slab's 4 methods with dispersion agree on the sign, and span 0.42 eV, or 15% of r²SCAN+rVV10's value. RPBE, without dispersion, has the same sign as r²SCAN+rVV10."}, {"quantity": "reaction energy before anything leaves", "definition": "The energy of the path's end less that of the reactants apart.", "eV": {"r²SCAN+rVV10": 2.06, "HSE06-D3(BJ)": 1.99, "rev-vdW-DF2": 1.76, "RPBE": 1.85, "ωB97M-V": 1.91}, "agreement": "The slab's 4 methods with dispersion agree on the sign, and span 0.30 eV, or 15% of r²SCAN+rVV10's value. RPBE, without dispersion, has the same sign as r²SCAN+rVV10."}, {"quantity": "desorption energy of what leaves", "definition": "The energy of the products apart less that of the path's end. It includes the surface's relaxation afterwards, and no barrier to it was searched for.", "eV": {"r²SCAN+rVV10": 0.65, "HSE06-D3(BJ)": 0.59, "rev-vdW-DF2": 0.53, "RPBE": -0.09, "ωB97M-V": 0.65}, "agreement": "The slab's 4 methods with dispersion agree on the sign, and span 0.12 eV, or 18% of r²SCAN+rVV10's value. RPBE, without dispersion, has the opposite sign to r²SCAN+rVV10."}, {"quantity": "reaction energy once the surface has settled", "definition": "The same equation's energy, with the surface after in the lowest form that a separate search found for the ligand on that atom. It was relaxed by DFT, at a cutoff of 570 eV throughout, and no path to it was calculated. This record's doubts don't cover that form.", "eV": {"r²SCAN+rVV10": 1.37, "rev-vdW-DF2": 1.29, "RPBE": 1.46, "HSE06-D3(BJ)": 1.25, "ωB97M-V": 1.3}, "agreement": "The slab's 4 methods with dispersion agree on the sign, and span 0.12 eV, or 9% of r²SCAN+rVV10's value. RPBE, without dispersion, has the same sign as r²SCAN+rVV10."}], "notes": ["No rate is given, since the barrier or the vibrations that were calculated don't support one."], "states": {"about": "All of these are r²SCAN+rVV10's, unless a key names another method. An atom's number is its place in the cell, and a bonded neighbour is any atom within about 1.3 times the sum of the covalent radii, which at a saddle can be a mere contact. Energies count from the surface before the step, with any arriving gas far away. An imaginary wavenumber is from DFT's curvature along a direction that the optimiser's model gave, so its size is a lower limit. Stiff vibrations are the harmonic ones above 1300 cm⁻¹, of the atoms around the reacting bonds alone. A slab's gap and edges are those of the whole thin slab at its k-points, surface states and underside included, so they aren't the material's own. Where a molecule has no bound empty level, its LUMO is a state of its box. The dipole is the whole cell's, and is positive where its positive end is on top.", "in_order": [{"state": "the surface before the step", "is": "a minimum", "lengths_Å": {"F120–Al92": 1.84, "F120–Al104": 1.76}, "bonded_neighbours_Å": {"Al92": "F114 1.84, F120 1.84, F107 1.84, O79 1.88, O82 1.88, O76 1.88", "Al104": "F113 1.76, F116 1.76, F120 1.76, O79 1.92, O74 1.92, O73 1.92", "F120": "Al104 1.76, Al92 1.84"}, "bader_charges_e": {"Al92": 2.62, "Al104": 2.62, "F120": -0.89}, "gap_eV": {"r²SCAN+rVV10": 7.71, "HSE06-D3(BJ)": 8.7}, "band_edges_from_the_vacuum_eV": {"r²SCAN+rVV10": {"highest_filled": -9.32, "lowest_empty": -1.61}, "HSE06-D3(BJ)": {"highest_filled": -10.19, "lowest_empty": -1.5}}, "dipole_e_Å": -0.04}, {"state": "the arriving gas", "is": "a molecule of BC₃H₉", "lengths_Å": {"B127–C132": 1.57}, "stiff_vibrations_per_cm": [1315, 1450, 1465, 3000, 3055, 3098], "bonded_neighbours_Å": {"B127": "C136 1.57, C128 1.57, C132 1.57", "C132": "H135 1.09, H133 1.09, H134 1.10, B127 1.57"}, "bader_charges_e": {"B127": 2.08, "C132": -0.67}, "homo_lumo_gap_eV": {"r²SCAN+rVV10": 6.66, "HSE06-D3(BJ)": 7.56}}, {"state": "the path's start", "is": "a minimum", "energy_eV": -0.31, "lengths_Å": {"C132–Al104": 3.82, "B127–F120": 2.93, "B127–C132": 1.57, "F120–Al92": 1.85, "F120–Al104": 1.76}, "stiff_vibrations_per_cm": [1315, 1443, 1468, 2990, 3055, 3098], "bonded_neighbours_Å": {"Al92": "F107 1.84, F114 1.85, F120 1.85, O76 1.88, O79 1.88, O82 1.88", "Al104": "F116 1.76, F113 1.76, F120 1.76, O79 1.92, O73 1.92, O74 1.92", "F120": "Al104 1.76, Al92 1.85", "B127": "C128 1.57, C132 1.57, C136 1.57", "C132": "H134 1.09, H135 1.09, H133 1.10, B127 1.57"}, "bader_charges_e": {"Al92": 2.62, "Al104": 2.62, "F120": -0.89, "B127": 2.08, "C132": -0.67, "sum over the atoms from the gas": 0.02}, "gap_eV": {"r²SCAN+rVV10": 5.76, "HSE06-D3(BJ)": 6.57}, "dipole_e_Å": -0.02}, {"state": "saddle 1", "is": "a saddle", "energy_eV": 2.57, "lengths_Å": {"C132–Al104": 2.02, "B127–F120": 1.8, "B127–C132": 1.73, "F120–Al92": 4.0, "F120–Al104": 1.7}, "angles_deg": {"B127–C132–Al104": 79, "F120–Al104–C132": 93, "C132–B127–F120": 100, "Al92–F120–B127": 172, "Al104–F120–B127": 86}, "imaginary_wavenumber_per_cm": 56, "stiff_vibrations_per_cm": [1310, 1439, 1449, 2934, 3022, 3116], "bonded_neighbours_Å": {"Al92": "O79 1.75, O76 1.82, O82 1.86, F107 1.86, F114 1.87", "Al104": "F113 1.67, F116 1.68, F120 1.70, C132 2.02", "F120": "Al104 1.70, B127 1.80", "B127": "C136 1.57, C128 1.57, C132 1.73, F120 1.80", "C132": "H133 1.09, H134 1.10, H135 1.11, B127 1.73, Al104 2.02"}, "bader_charges_e": {"Al92": 2.6, "Al104": 2.61, "F120": -0.85, "B127": 2.04, "C132": -0.96}, "gap_eV": {"r²SCAN+rVV10": 6.13, "HSE06-D3(BJ)": 7.08}, "dipole_e_Å": 1.25, "other_bonds_since_the_reactants": "O73–Al104, O74–Al104 and O79–Al104 parted"}, {"state": "intermediate 1", "is": "a minimum", "energy_eV": 2.45, "lengths_Å": {"C132–Al104": 2.09, "B127–F120": 1.69, "B127–C132": 1.71, "F120–Al92": 4.62, "F120–Al104": 1.73}, "other_bonds_since_the_reactants": "Al104–F122 formed, and O73–Al104, O74–Al104 and O79–Al104 parted"}, {"state": "saddle 2", "is": "a saddle", "energy_eV": 2.53, "lengths_Å": {"C132–Al104": 1.98, "B127–F120": 1.51, "B127–C132": 2.1, "F120–Al92": 4.28, "F120–Al104": 1.82}, "angles_deg": {"B127–C132–Al104": 75, "F120–Al104–C132": 91, "C132–B127–F120": 96, "Al92–F120–B127": 170, "Al104–F120–B127": 96}, "imaginary_wavenumber_per_cm": 198, "stiff_vibrations_per_cm": [1431, 1452, 2986, 3070, 3126], "bonded_neighbours_Å": {"Al92": "O79 1.75, O76 1.82, O82 1.86, F107 1.86, F114 1.87", "Al104": "F113 1.70, F116 1.72, F120 1.82, F122 1.95, C132 1.98", "F120": "B127 1.51, Al104 1.82", "B127": "F120 1.51, C136 1.56, C128 1.56", "C132": "H133 1.09, H134 1.10, H135 1.10, Al104 1.98"}, "bader_charges_e": {"Al92": 2.61, "Al104": 2.6, "F120": -0.89, "B127": 2.09, "C132": -0.81}, "gap_eV": {"r²SCAN+rVV10": 6.5, "HSE06-D3(BJ)": 7.4}, "dipole_e_Å": 1.12, "other_bonds_since_the_reactants": "Al104–F122 formed, and O73–Al104, O74–Al104 and O79–Al104 parted"}, {"state": "the path's end", "is": "a minimum", "energy_eV": 2.06, "lengths_Å": {"C132–Al104": 1.92, "B127–F120": 1.4, "B127–C132": 3.68, "F120–Al92": 3.69, "F120–Al104": 2.03}, "stiff_vibrations_per_cm": [1339, 1449, 1455, 3022, 3094, 3106], "bonded_neighbours_Å": {"Al92": "O79 1.74, O76 1.82, O82 1.86, F107 1.87, F114 1.87", "Al104": "F113 1.71, F116 1.73, F122 2.03, F120 2.03, C132 1.92", "F120": "B127 1.40, Al104 2.03", "B127": "F120 1.40, C128 1.54, C136 1.54", "C132": "H133 1.09, H135 1.09, H134 1.09, Al104 1.92"}, "bader_charges_e": {"Al92": 2.6, "Al104": 2.55, "F120": -0.88, "B127": 2.2, "C132": -0.76}, "gap_eV": {"r²SCAN+rVV10": 5.74, "HSE06-D3(BJ)": 6.92}, "dipole_e_Å": 1.16, "other_bonds_since_the_reactants": "Al104–F122 formed, and O73–Al104, O74–Al104 and O79–Al104 parted"}, {"state": "the surface after the step", "is": "a minimum", "lengths_Å": {"C132–Al104": 1.91}, "stiff_vibrations_per_cm": [1443, 1447, 3031, 3104, 3113], "bonded_neighbours_Å": {"Al92": "O79 1.75, O76 1.82, O82 1.86, F107 1.86, F114 1.87", "Al104": "F113 1.70, F116 1.73, F122 1.81, C132 1.91", "C132": "H134 1.09, H133 1.09, H135 1.09, Al104 1.91"}, "bader_charges_e": {"Al92": 2.61, "Al104": 2.54, "C132": -0.8}, "gap_eV": {"r²SCAN+rVV10": 6.56, "HSE06-D3(BJ)": 7.55}, "band_edges_from_the_vacuum_eV": {"r²SCAN+rVV10": {"highest_filled": -7.77, "lowest_empty": -1.22}, "HSE06-D3(BJ)": {"highest_filled": -8.68, "lowest_empty": -1.13}}, "dipole_e_Å": 0.68, "other_bonds_since_the_reactants": "Al104–F122 formed, and O73–Al104, O74–Al104, O79–Al104 and Al96–F122 parted"}, {"state": "the leaving gas", "is": "a molecule of BC₂H₆F", "lengths_Å": {"B127–F120": 1.34}, "stiff_vibrations_per_cm": [1310], "bonded_neighbours_Å": {"F120": "B127 1.34", "B127": "F120 1.34, C136 1.56, C128 1.56"}, "bader_charges_e": {"F120": -0.85, "B127": 2.21}, "homo_lumo_gap_eV": {"r²SCAN+rVV10": 6.97, "HSE06-D3(BJ)": 7.8}}]}, "structures": {"about": "Positions in Å of the reacting groups and the atoms that hold them, with the vacuum along +z. The minima and saddles are r²SCAN+rVV10's. The slab is periodic in its plane, so two bonded atoms may be printed a cell apart.", "the path's start": "O73 13.69 0.96 10.24; O74 12.85 -1.44 10.24; O76 9.20 2.52 10.24; O79 11.19 0.48 10.24; O82 11.95 3.22 10.24; Al92 10.78 2.08 11.16; Al104 12.58 0.00 11.48; F107 10.64 3.51 12.30; F113 14.09 -0.31 12.31; F114 9.60 1.24 12.31; F116 11.54 -1.16 12.30; F120 12.09 1.47 12.31; F122 12.99 -3.20 12.31; B127 12.27 1.65 15.23; C128 13.73 2.22 15.23; H129 13.90 2.74 16.18; H130 14.52 1.49 15.10; H131 13.84 3.00 14.46; C132 12.01 0.11 15.25; H133 12.08 -0.20 16.31; H134 11.02 -0.20 14.91; H135 12.77 -0.48 14.73; C136 11.06 2.64 15.37; H137 10.19 2.35 14.77; H138 10.71 2.59 16.42; H139 11.29 3.69 15.18", "saddle 1": "O73 13.74 1.01 10.22; O74 12.87 -1.52 10.19; O76 9.16 2.54 10.22; O79 11.13 0.51 10.21; O82 11.97 3.21 10.22; Al92 10.74 2.04 10.96; Al104 12.86 -0.85 13.33; F107 10.85 3.30 12.32; F113 14.20 -0.47 12.41; F114 9.66 1.24 12.26; F116 11.48 -1.18 12.42; F120 12.46 0.53 14.24; F122 13.01 -3.10 12.33; B127 13.11 -0.37 15.65; C128 14.49 0.34 15.89; H129 15.02 -0.13 16.73; H130 15.17 0.30 15.03; H131 14.35 1.39 16.14; C132 13.27 -1.95 14.96; H133 13.61 -2.27 15.95; H134 12.41 -2.60 14.77; H135 14.13 -2.29 14.35; C136 11.91 -0.30 16.66; H137 10.99 -0.75 16.29; H138 12.17 -0.80 17.60; H139 11.69 0.74 16.91", "saddle 2": "O73 13.74 1.00 10.22; O74 12.87 -1.53 10.18; O76 9.16 2.53 10.22; O79 11.13 0.50 10.21; O82 11.97 3.21 10.22; Al92 10.75 2.02 10.97; Al104 13.05 -1.36 13.32; F107 10.85 3.30 12.32; F113 14.20 -0.52 12.40; F114 9.66 1.23 12.26; F116 11.58 -1.24 12.43; F120 12.57 0.09 14.32; F122 13.09 -3.07 12.38; B127 13.28 -0.36 15.58; C128 14.67 0.34 15.70; H129 15.25 -0.03 16.55; H130 15.29 0.27 14.81; H131 14.50 1.41 15.87; C132 13.70 -2.32 14.93; H133 14.04 -2.13 15.95; H134 12.96 -3.12 15.03; H135 14.60 -2.72 14.44; C136 12.24 -0.56 16.73; H137 11.38 -1.17 16.45; H138 12.69 -0.98 17.63; H139 11.85 0.43 17.01", "the path's end": "O73 13.74 1.01 10.22; O74 12.87 -1.53 10.17; O76 9.16 2.54 10.23; O79 11.13 0.50 10.20; O82 11.97 3.21 10.22; Al92 10.75 2.02 10.96; Al104 13.00 -1.28 13.34; F107 10.86 3.29 12.33; F113 14.19 -0.49 12.41; F114 9.66 1.24 12.26; F116 11.56 -1.21 12.40; F120 12.39 0.57 13.92; F122 13.07 -3.07 12.37; B127 12.66 1.60 14.83; C128 14.13 1.82 15.22; H129 14.23 2.04 16.28; H130 14.81 1.03 14.93; H131 14.47 2.73 14.70; C132 13.31 -2.00 15.09; H133 13.56 -1.25 15.85; H134 12.43 -2.55 15.45; H135 14.13 -2.72 15.06; C136 11.41 2.37 15.32; H137 10.53 2.22 14.70; H138 11.18 2.02 16.33; H139 11.61 3.44 15.41"}, "notes_on_the_results": {"doubts": ["By the surface after the step, Al104 has lost 3 further bonds and risen 1.8 Å. So this path also pulls that atom from its site, and says little about the step at a more open one.", "This path leaves the surface 1.34 eV above its lowest form, so its reaction energy, and any rise to its products, overstate what the exchange has to cost."]}, "run_times": ["search for a molecule's low forms with the learned potential OrbMol-v2, 2 runs (10 to 13 atoms): 18 to 21 s each on 8 vCPUs (AMD EPYC).", "search for the step's paths with the learned potential PET-MAD and D3(BJ) (139 atoms): 4,110 s on 16 vCPUs (AMD EPYC).", "r²SCAN+rVV10 relaxation, with the learned potential PET-MAD choosing the steps, 6 runs (126 to 139 atoms): 31 to 201 s each on 16 vCPUs (AMD EPYC, Intel Xeon).", "r²SCAN+rVV10 single point, with a search for lower electronic states, 11 runs (126 to 139 atoms): 44 to 184 s each on 16 vCPUs (AMD EPYC, Intel Xeon, Intel Xeon Platinum 8488C).", "r²SCAN+rVV10 relaxation of a molecule in the DFT code, with the learned potential PET-MAD choosing the steps, 3 runs (10 to 13 atoms): 59 to 85 s each on 8 vCPUs (AMD EPYC, Intel Xeon).", "r²SCAN+rVV10 single point of a molecule in the DFT code, with a search for lower electronic states, 5 runs (10 to 13 atoms): 42 to 61 s each on 8 vCPUs (AMD EPYC, Intel Xeon).", "r²SCAN+rVV10 search for saddles and their ends in the DFT code, with the learned potential PET-MAD choosing the steps (139 atoms): 1,987 s on 16 vCPUs (Intel Xeon).", "rev-vdW-DF2 single point of a molecule in the DFT code, with a search for lower electronic states, 4 runs (10 to 13 atoms): 19 to 44 s each on 8 vCPUs (AMD EPYC).", "RPBE single point of a molecule in the DFT code, with a search for lower electronic states, 4 runs (10 to 13 atoms): 9 to 26 s each on 8 vCPUs (AMD EPYC).", "HSE06-D3(BJ) single point of a molecule in the DFT code, with a search for lower electronic states, 4 runs (10 to 13 atoms): 22 to 54 s each on 8 vCPUs (AMD EPYC).", "ωB97M-V single point of a molecule in the DFT code, with a search for lower electronic states, 2 runs (10 to 13 atoms): 58 to 81 s each on 8 vCPUs (AMD EPYC).", "rev-vdW-DF2 single point, with a search for lower electronic states, 2 runs (126 to 129 atoms): 33 to 68 s each on 16 vCPUs (AMD EPYC).", "RPBE single point, with a search for lower electronic states, 2 runs (126 to 129 atoms): 27 to 38 s each on 16 vCPUs (AMD EPYC).", "HSE06-D3(BJ) single point, with a search for lower electronic states, 2 runs (126 to 129 atoms): 12 to 13 s each on one H200.", "ωB97M-V single point, with a search for lower electronic states, 2 runs (126 to 129 atoms): 25 to 27 s each on one H200.", "rev-vdW-DF2 single points on 5 structures in the DFT code, with a search for lower electronic states (139 atoms): 427 s on 16 vCPUs (Intel Xeon).", "RPBE single points on 5 structures in the DFT code, with a search for lower electronic states (139 atoms): 172 s on 16 vCPUs (AMD EPYC).", "HSE06-D3(BJ) single points on 5 structures in the DFT code, with a search for lower electronic states (139 atoms): 97 s on one H100.", "ωB97M-V single points on 5 structures in the DFT code, with a search for lower electronic states (139 atoms): 126 s on one H100.", "r²SCAN+rVV10 force constants by finite differences in the DFT code, 6 runs (126 to 139 atoms): 1,054 to 3,180 s each on 16 vCPUs (AMD EPYC, Intel Xeon).", "r²SCAN+rVV10 force constants by finite differences in the DFT code, 2 runs (10 to 13 atoms): 139 to 253 s each on 8 vCPUs (AMD EPYC).", "search for bound states with the learned potential PET-MAD and D3(BJ) (139 atoms): 369 s on 16 vCPUs (AMD EPYC).", "search for low forms with the learned potential PET-MAD and D3(BJ) (129 atoms): 1,367 s on 16 vCPUs (AMD EPYC).", "r²SCAN+rVV10 relaxation of a molecule in the DFT code, with the learned potential OrbMol-v2 choosing the steps, 2 runs (10 to 13 atoms): 19 to 30 s each on 16 vCPUs (AMD EPYC).", "a run of the DFT code that needed more memory, 2 runs (10 to 13 atoms): 47 to 98 s each on 8 vCPUs (AMD EPYC).", "ωB97M-V single point of a molecule in the DFT code, with a search for lower electronic states, 2 runs (10 to 13 atoms): 16 to 26 s each on one H200."]}